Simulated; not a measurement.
{"formula": "KRuIrO6", "space_group": "P312", "property": "Mössbauer parameters", "of": {"nucleus": "99Ru"}, "method": {"name": "r²SCAN", "program": "dft", "known_error": "In our tests its isomer shifts missed 11 measured ones by 0.06 mm/s on average, of a range of 1.9."}, "notes": ["The parameters are for atoms at rest. Velocities are for the γ ray of 89.4 keV. The coupling is eQVzz, for the excited level's tabulated quadrupole moment Q of +231 mb (Stone, IAEA, INDC(NDS)-0833, 2021).", "The hyperfine field rests on the calculated magnetic order, leaves out its orbital and dipolar parts, which can be as large, and isn't given as a value. In our tests on two oxides, with parallel spins, it was 0.9 and 2.9 times the measured one.", "The isomer shift is against Ru metal, from the density at the nucleus by a straight line that is fitted to the measured shifts of 11 sites. Four of those are complex ions, which we calculated in salts of our own choice. We haven't compared this nucleus's calculated couplings with measured ones.", "Spin–orbit coupling is left out, which can move the gradients at and beside Ir. In our tests it moved some heavy elements' by next to nothing, and Bi's in Bi₂Se₃ by over half.", "The gradients are those of the magnetic state, whose order, uneven filling of the orbitals or slight distortion can give a site a gradient or an asymmetry that the structure's symmetry forbids.", "The gradient at Ru depends on how its open d shell is filled, which spin–orbit coupling, left out here, can change. In our tests on four salts of Fe with nearly degenerate d orbitals, the splittings were mostly 1.6 to 3 times too large.", "The remaining notes are on the crystal's structure and ground state.", "The ground state's two gaps alone don't show whether spin–orbit coupling has inverted the bands.", "With spin–orbit coupling a gap in r²SCAN is usually too narrow, unless the bands are inverted, so it needn't be nearer the real one than the gap without.", "The magnetic orders were compared without spin–orbit coupling, which is strong on Ru and Ir, and can change which is lowest.", "r²SCAN can choose the wrong magnetic order, or give one to a crystal that really has none."], "caution": "The crystal's structure or ground state is in some doubt; see the notes after the results.", "values": {"sites": {"Ru": {"isomer_shift_mm_per_s": 0.08, "quadrupole_coupling_mm_per_s": 0.52, "Vzz_1e21_V_per_m2": 6.68, "asymmetry": 0, "Vzz_axis": "along c", "contact_hyperfine_field_T": null}}}, "structure": {"cell": {"a": 5.227, "c": 5.788}, "sites": [["K", "1a", 0, 0, 0], ["Ru", "1d", "1/3", "2/3", 0.5], ["Ir", "1f", "2/3", "1/3", 0.5], ["O", "6l", -0.0011, 0.3829, 0.6785]], "relaxed_in": "r²SCAN", "starting_structure": "a calculated one from the Alexandria database"}, "ground_state": {"method": "r²SCAN", "program": "dft", "energy_above_hull_meV_per_atom": 33, "magnetic_order": "ferrimagnetic"}, "notes_on_the_results": {"notes": ["At Ru the calculation gives a contact hyperfine field of size 45.9 T.", "By Löwdin's projections, Ru's d orbitals hold 5.99 electrons, and dxy + dx²−y² − (dxz + dyz)/2 − dz² is +0.10, with z along the axis of Vzz. These counts move charge from anions to cations, so they compare only between sites with like neighbours, and to about 0.03 electron. A positive imbalance makes Vzz more positive, but uneven p orbitals, which aren't counted, often outweigh it.", "The remaining notes are on the crystal's structure and ground state.", "Without a U, the gap in r²SCAN of a compound with moments on an open d shell can be several times too narrow."]}, "run_times": {"this_property": ["r²SCAN single point with electric field gradients (9 atoms, 392 k-points, spin-polarised): 70 s on 4 vCPUs (Intel Xeon).", "r²SCAN single point (9 atoms, 392 k-points, spin-polarised): 79 s on 4 vCPUs (Intel Xeon).", "Together these used 9.9 vCPU-minutes."]}}